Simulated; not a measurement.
{"formula": "Ca6Mg3In", "space_group": "P2_1/m", "property": "plasma frequency and Fermi velocity", "method": {"name": "r²SCAN", "program": "The DFT code and BoltzTraP2 26.3.1", "known_error": "In our tests on 28 metals, its plasma frequencies missed the measured ones by 13% in the median and were mostly too high, most of all in the magnets Fe and FeSn, at 1.7 and 2.6 times the measured."}, "notes": ["BoltzTraP2 interpolated the bands from 4868 irreducible k-points. The sums over the Fermi surface are at 300 K, without spin–orbit coupling. The plasma frequency is Drude's, unscreened. All electrons are taken to have one mean free path λ, which isn't calculated. Correlations that make electrons heavier are left out."], "values": {"plasma_frequency_eV": 2.43, "rms_fermi_velocity_1e5_m_per_s": 3.26, "resistivity_times_mean_free_path_1e-16_ohm_m2": 29.9, "lowest_plasma_frequency_eV": 2.16, "highest_plasma_frequency_eV": 2.62, "resistivity_times_mean_free_path_along_best_axis_1e-16_ohm_m2": 25.4, "resistivity_times_mean_free_path_along_worst_axis_1e-16_ohm_m2": 37.9}, "structure": {"cell": {"a": 9.819, "b": 5.674, "c": 12.235, "beta": 107.53}, "sites": [["Ca", "2e", 0.027, 0.25, 0.405], ["Ca", "2e", 0.2727, 0.25, 0.9952], ["Ca", "2e", 0.3496, 0.25, 0.3069], ["Ca", "2e", 0.4207, 0.25, 0.6147], ["Ca", "2e", 0.6439, 0.25, 0.1799], ["Ca", "2e", 0.8653, 0.25, 0.8212], ["Mg", "2e", 0.1335, 0.25, 0.7089], ["Mg", "2e", 0.7402, 0.25, 0.5187], ["Mg", "2e", 0.9478, 0.25, 0.1076], ["In", "2e", 0.5705, 0.25, 0.8838]], "relaxed_in": "r²SCAN", "starting_structure": "a calculated one from the Alexandria database"}, "ground_state": {"method": "r²SCAN", "program": "dft", "energy_above_hull_meV_per_atom": 52, "magnetic_order": "none"}, "notes_on_the_results": {"notes": ["The plasma frequency is 2.62 eV along b, 2.48 at 7° from a and 2.16 at 7° from the normal to the ab plane, with a root mean square of 2.43. On their own k-mesh, these sums have 0.69 states per eV and atom at the Fermi level.", "The resistivity times λ is 25.4 × 10⁻¹⁶ Ω m² along b, 28.8 along a and 37.9 normal to the ab plane, with a harmonic mean of 29.9."]}, "run_times": {"this_property": ["r²SCAN single point with band energies, 15 runs (20 atoms, 72 k-points): from 31 s (bands at 39 k-points) to 5.0 min (bands at 1,217 k-points) on 16 vCPUs, summing to 33 min.", "BoltzTraP2, band interpolation and Boltzmann transport, 5 runs (20 atoms, 12 bands): from 3 s (39 irreducible k-points) to 14 s (1,737 irreducible k-points) on 4 vCPUs (AMD EPYC), summing to 30 s.", "BoltzTraP2, band interpolation and Boltzmann transport (20 atoms, 12 bands, 4,868 irreducible k-points): 51 s on 32 vCPUs (Intel Xeon).", "Together these used 9.2 vCPU-hours."]}}